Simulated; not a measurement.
{"property": "core-level binding energies and their shifts (XPS)", "surface": "bare NiAl(110)", "species": "SiMe3F (fluorotrimethylsilane), adsorbed whole. Its F is bonded to 1 Al of the surface.", "structure_from": "r²SCAN+rVV10 in our DFT code relaxed it, after a search with a learned potential. It's the lowest structure found in which the adsorbate stays whole, and its reactions, which may lead lower, weren't searched for. In that functional it lies at -0.48 eV from the clean slab and the free adsorbate.", "series": ["Core levels after adsorption of trimethylsilyl compounds, Me3SiX, on bare NiAl(110), changing the group X", "Core levels after adsorption of SiMe3F on bare silicides and aluminides, changing the compound"], "slab": "The slab was cut from the bulk crystal, with 4 atomic layers. The lowest 2 are held at the bulk's places. Here its cell has 32 Ni, 32 Al, Si, 3 C, 9 H and F in all, on 0.92 nm², which makes 1.08 of the added species per nm².", "definition": "A binding energy is the energy that takes one electron out of that atom's core shell, with the other electrons relaxed and the nuclei held, as in the main line of an X-ray photoelectron spectrum (XPS). It counts from the Fermi level. For a shift from a gas, the clean face's work function is added. A shift is this line less the other, so that a positive one is a higher binding energy. Its initial-state part is the change in the depth of the shell's Kohn–Sham level without a hole, and its final-state part is the rest, which is negative where the hole is better screened. Satellites, multiplets and vibrations are left out.", "method": "Plane-wave PAW DFT in VASP 6.6.1, in r²SCAN, RPBE and PBEsol, all on that one structure, with a cutoff of 450 eV, real-space projectors, Gaussian smearing of 0.15 eV, a Γ-centred 3×3 mesh, and the Coulomb kernel cut off across the vacuum. The PAW files are Ni, Al_GW, Si_GW, C, H and F. Each energy is the difference of two self-consistent total energies, with and without the hole (ΔSCF). The hole is spherical and has no spin, and the rest of the core is frozen. The runs have no spin. The electron goes to the Fermi level. Our own classical correction, for a charge and its mirror image with the calculated dipole, takes out the repulsion of the hole's periodic images. Charges are Bader's, from critic2, and count the hole's own. They're only a rough guide to a shift, since a hole makes its atom's basin swell, and the border between two atoms of one element moves easily. So a species' gain of Bader electrons overstates what the hole draws from the slab, most of all where its atom is bonded to the surface. A bond here is a distance within about 0.4 Å of the sum of two covalent radii.", "scale": "The calculation gives only differences, so each functional is made to match one measured line of each element, which no shift depends on: Si 2p3/2 at 107.1 eV in SiH4 gas (our estimate from the 107.3 eV that Ozaki et al., 2016 give for Si 2p, which we take for the doublet's centre); F 1s at 694.31 eV in HF gas (as given by Beach, 1985); C 1s at 290.84 eV in CH4 gas (as given by Wang and Chong, 2025); Al 2p3/2 at 72.7 eV from the Fermi level in aluminium (as given by Preobrajenski et al., 2021); Ni 2p3/2 at 852.8 eV from the Fermi level in NiAl (as given by Hsu et al., 1988).", "known_errors": "Our lab check was on faces of metals, clean and with atoms or small molecules. r²SCAN missed 19 measured shifts of the substrate's own top atoms by 0.07 eV on average, or 20% of their mean size (RPBE by 0.06 eV and PBEsol by 0.06 eV), and by 0.1 at most, and had the right sign in 15 of the 15 of 0.2 eV or more. It missed 34 binding energies by 0.20 eV on average, or 0.05% (RPBE by 0.26 eV and PBEsol by 0.27 eV), and by 0.7 at most. In a change of those from one species or surface to another it missed by 0.29 eV, or 23% of the changes' mean size. That met our own marks. It had no case like this one, with such a species on this sort of substrate, so these values' errors may be larger. The scale of Al is set in a metallic crystal, and carries over to other materials less well. On such scales r²SCAN's binding energies of gases were off from measurements by -0.1 to +0.1 eV for Sn, -1.2 to -0.3 eV for Ti, -1.1 to -0.3 eV for Cr, +0.3 to +0.4 eV for Fe and +0.2 to +0.9 eV for Co (at most 0.3%), and no other element was tested. A distance between such a line and another element's has that error too, and shifts between like compounds should be surer. On the molecules by which we chose the PAW files, r²SCAN's shifts differed on average from those of all-electron PySCF, whose whole core relaxes, by 0.18 eV for Si (7%; 6 molecules; 0.11 eV in the final-state part alone), 0.03 eV for F (3%; 8 molecules; 0.01 eV in the final-state part alone), 0.05 eV for C (1%; 10 molecules; 0.03 eV in the final-state part alone), 0.15 eV for Al (6%; 6 molecules; 0.09 eV in the final-state part alone) and 0.08 eV for Ni (8%; 3 molecules; 0.23 eV in the final-state part alone). In tests on Al, Cu or Ru, a line moved by 0.02 eV on average and 0.07 at most with the holes twice as far apart, at the same coverage (6 holes, in PBEsol); by 0.01 eV on average and 0.02 at most with a finer k-mesh (6 holes, in PBEsol); by 0.04 eV on average and 0.14 at most with a cutoff of 600 eV and exact projectors (6 holes, in r²SCAN). At the top of a tall species the holes' distance moved one by 0.11 eV. No thicker slab of a metal was tested. No shift of a surface species from a free molecule was checked against measurements, and such a one also has the error of the face's vacuum level. The lines are for this coverage, and include the field of the species in the other cells. In three PBEsol tests outside metals, a quarter of the coverage moved a line by 0.14 to 0.37 eV, or 14 to 27% of the species' change to the vacuum level. A line also depends on its structure: bonds 0.02 Å shorter moved one molecule's Hf 4f by 0.22 eV.", "substrate": {"about": "Its own lines are of a hole in a supercell of 128 atoms of the bulk crystal, at the slab's calculated lattice. The scales' crystals have lattices of their own, so even a pure metal's line can differ a little from the one that sets its scale.", "binding_energy_eV": {"Ni 2p3/2": {"r²SCAN": 852.87, "RPBE": 852.87, "PBEsol": 852.87}, "Al 2p3/2": {"r²SCAN": 72.42, "RPBE": 72.48, "PBEsol": 72.46}}, "clean_face's_work_function_eV": {"r²SCAN": 4.83, "RPBE": 4.62, "PBEsol": 4.81}, "work_function_with_the_species_in_r²SCAN_eV": 3.57}, "lines": [{"line": "Si 2p3/2", "atom": "Si1", "which_is": "Si in SiMe3F, bonded to F and 3 C", "atoms_like_it_with_itself": 1, "bond_lengths_ang": {"F": [1.67], "C": [1.85, 1.85, 1.85]}, "height_over_the_clean_face's_outermost_heavy_atom_ang": 3.7, "doubt": "With a hole in every cell the work function is under 2 eV, so the species probably draws too many electrons. In one such test, putting the holes twice as far apart cut those by 30%, and the line by 0.11 eV.", "binding_energy_eV": {"r²SCAN": 102.21, "RPBE": 102.12, "PBEsol": 102.05}, "shifts": [{"from": "free SiMe3F's Si bonded to F and 3 C", "eV": {"r²SCAN": -0.01, "RPBE": -0.21, "PBEsol": -0.16}, "initial-state_part_in_r²SCAN_eV": 1.58, "final-state_part_in_r²SCAN_eV": -1.59}], "in_r²SCAN": {"bader_charge_without_and_with_the_hole_e": [2.89, 2.12], "species'_gain_of_bader_electrons_with_the_hole": 0.45, "correction_for_the_hole's_images_already_included_eV": -0.17}}, {"line": "F 1s", "atom": "F2", "which_is": "F in SiMe3F, bonded to Si, and to Al of the surface", "atoms_like_it_with_itself": 1, "bond_lengths_ang": {"Si": [1.67], "surface Al": [2.07]}, "height_over_the_clean_face's_outermost_heavy_atom_ang": 2.2, "doubt": "With a hole in every cell the work function is under 2 eV, so the species probably draws too many electrons. In one such test, putting the holes twice as far apart cut those by 30%, and the line by 0.11 eV.", "binding_energy_eV": {"r²SCAN": 686.94, "RPBE": 686.83, "PBEsol": 686.86}, "shifts": [{"from": "free SiMe3F's F bonded to Si", "eV": {"r²SCAN": -0.1, "RPBE": -0.28, "PBEsol": -0.17}, "initial-state_part_in_r²SCAN_eV": 2.45, "final-state_part_in_r²SCAN_eV": -2.55}], "in_r²SCAN": {"bader_charge_without_and_with_the_hole_e": [-0.94, -0.16], "species'_gain_of_bader_electrons_with_the_hole": 0.21, "correction_for_the_hole's_images_already_included_eV": -0.1}}, {"line": "C 1s", "atom": "C3", "which_is": "C in SiMe3F, bonded to 3 H and Si", "atoms_like_it_with_itself": 3, "bond_lengths_ang": {"H": [1.09, 1.09, 1.09], "Si": [1.85]}, "height_over_the_clean_face's_outermost_heavy_atom_ang": 3.7, "doubt": "With a hole in every cell the work function is under 2 eV, so the species probably draws too many electrons. In one such test, putting the holes twice as far apart cut those by 30%, and the line by 0.11 eV.", "binding_energy_eV": {"r²SCAN": 284.89, "RPBE": 284.97, "PBEsol": 284.89}, "shifts": [{"from": "free SiMe3F's C bonded to 3 H and Si", "eV": {"r²SCAN": -0.42, "RPBE": -0.51, "PBEsol": -0.48}, "initial-state_part_in_r²SCAN_eV": 1.13, "final-state_part_in_r²SCAN_eV": -1.55}], "in_r²SCAN": {"bader_charge_without_and_with_the_hole_e": [-0.75, -1.47], "species'_gain_of_bader_electrons_with_the_hole": 0.29, "range_of_the_like_atoms'_initial-state_shifts_from_this_one_eV": [0.0, 0.14], "correction_for_the_hole's_images_already_included_eV": -0.22}}, {"line": "Al 2p3/2", "atom": "Al4", "which_is": "surface Al bonded to 6 Ni and 4 Al, and to F of the species", "atoms_like_it_with_itself": 1, "bond_lengths_ang": {"Ni": [2.5, 2.5, 2.5, 2.5, 2.65, 2.65], "Al": [2.87, 2.87, 3.01, 3.01], "species F": [2.07]}, "height_over_the_clean_face's_outermost_heavy_atom_ang": 0.1, "binding_energy_eV": {"r²SCAN": 72.85, "RPBE": 72.9, "PBEsol": 72.88}, "shifts": [{"from": "the substrate's own line", "eV": {"r²SCAN": 0.43, "RPBE": 0.42, "PBEsol": 0.42}, "initial-state_part_in_r²SCAN_eV": 0.61, "final-state_part_in_r²SCAN_eV": -0.18}], "in_r²SCAN": {"bader_charge_without_and_with_the_hole_e": [1.69, 0.23], "correction_for_the_hole's_images_already_included_eV": 0.0}}], "agreement_of_the_functionals": {"shifts_whose_sign_they_agree_on": 2, "shifts_whose_sign_they_disagree_on": 0, "other_shifts_within_0.1_eV_of_zero_in_one_or_more": 2, "their_mean_span": "0.12 eV, or 51% of the shifts' mean size"}, "clean_face's_top_atoms'_binding_energies_in_r²SCAN_eV": ["Al bonded to 6 Ni and 4 Al, 0.0 Å deep: 72.25", "Al bonded to 8 Ni and 6 Al, 2.1 Å deep: 72.27"], "structure": {"about": "In Å, with z along the outward normal. The atoms with lines are numbered, and the rest of the species and the slab's nearest atoms follow.", "cell_ang": [[11.43, 0.0, 0.0], [-5.715, 8.082, 0.0], [0.0, 0.0, 23.0]], "atoms": ["Si1 0.00 0.00 0.00", "F2 0.00 -0.78 -1.48", "C3 1.54 1.02 0.04", "Al4 0.01 -0.69 -3.54", "C 0.01 -1.40 1.21", "H -0.88 -2.03 1.08", "H 0.00 -1.03 2.24", "H 0.89 -2.03 1.08", "H 2.43 0.40 -0.09", "H 1.54 1.76 -0.75", "H 1.63 1.54 1.00", "C -1.55 1.00 0.04", "H -1.55 1.75 -0.75", "H -1.64 1.52 1.00", "H -2.44 0.38 -0.09", "Ni 1.44 1.33 -3.87", "Ni -1.43 -2.71 -3.88", "Ni -1.42 1.33 -3.87", "Ni 1.44 -2.71 -3.88", "Ni 1.42 -0.69 -5.78", "Ni -1.41 -0.69 -5.78", "Al -2.86 -0.69 -3.69", "Al 2.88 -0.69 -3.69", "Al 0.01 -2.72 -5.77", "Al 0.01 1.33 -5.77", "Al 2.87 -4.73 -3.68", "Al -2.85 -4.73 -3.68"]}, "run_times": ["the ground state of a slab in VASP, in PBEsol and then RPBE and then r²SCAN (78 atoms): 1,287 s on 16 vCPUs (AMD EPYC).", "a core hole of a slab in VASP, in PBEsol and then RPBE and then r²SCAN, 4 runs (78 atoms): 1,377 to 1,933 s each on 16 vCPUs (AMD EPYC, Intel Xeon)."]}